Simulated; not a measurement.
{"material": "amorphous Zn₀.₉Ta₀.₁O₀.₇N₀.₃ on GaN", "family": "amorphous insulators on GaN and silicon carbide", "design": {"channel": "GaN", "host": "Zn", "guest": "Ta", "share": 0.1, "nitrogen": 0.3}, "what": "one periodic stack of amorphous Zn₀.₉Ta₀.₁O₀.₇N₀.₃ and GaN(0001), with two interfaces", "formula": "Ga120Ta7Zn63H18N143O55", "method": "Quenched from the melt with the learned potential PET-MAD, and partly relaxed in r²SCAN with the channel's inner planes held. The barriers use this stack's line-up, HSE06 edges for the channel, and dielectric-dependent PBE0 edges for the vibrating glass. The channel is two mirrored halves, whose backs are capped with hydrogen and face each other across a gap.", "check_against_measurements": {"summary": "Barriers for holes were compared with 18 photoemission values from three groups, mostly of simple oxides on GaN. A change of insulator within one group's values was 0.63 eV off, against 1.03 eV for predicting no change, but among the metal oxides alone it was hardly better than predicting no change. Barriers for electrons failed the same check (1.6 eV off, no better than no change), and oxynitrides, the interface's own dipole and the other properties are unchecked.", "properties": {"barrier for holes": {"bar": "missed, with an error in a change of 0.63 eV, where 0.5 was allowed and predicting no change gives 1.03", "least_change_taken_as_resolved": "0.65 eV"}}, "failed": {"barrier for electrons": "an error in a change of 1.63 eV, against a bar of 0.50 and 1.60 for predicting no change"}}, "known_limit": "Against 12 measured cases on GaN and SiC, ten of this method's conduction edges were within about 0.8 eV, as often high as low. MgO's was about 3 eV too low, and that of an oxide of Al and Ti 1.5 eV too high. So a change in the barrier for electrons between insulators was no better than predicting none.", "caveats": ["By our own rule, a cell is partly crystallised if its cations' strongest Bragg peak is over half a perfect crystal's. Glassy ones have 0.15 to 0.4 of it, and some lie between.", "The hybrid's gaps of these glasses can miss those of real films by about 2 eV either way. Silica's is 9.9 eV against a measured 8.9 (Afanas'ev and Stesmans, 2000), and MgO's barriers on GaN are 2.3 eV for holes and 0.1 for electrons, against a measured 1.2 and 2.8 (Supardan and colleagues, 2019)."], "against_photoemission": "This very pair wasn't compared. In the check's ZnO on GaN, the barrier for holes is 0.71 eV below one group's measured value. Nitrogen moves the valence edge, and this design may miss by another amount.", "quench_ps": 13.8, "partly_crystallised": false, "strongest_bragg_peak_of_the_cations": 0.172, "barriers_ev": {"electrons": -0.123, "holes": -0.434}, "r2scan_gap_at_one_k_point_ev": 1.225, "largest_force_left_ev_angstrom": 0.125, "structure_from_learned_potential": {"lattice_angstrom": [[9.567, 5.524, 0.0], [-9.567, 5.524, 0.0], [0.0, 0.0, 49.421]], "sites_fractional": [["Ga", 0.0021, 0.5003, 0.5662], ["Ga", 0.1656, 0.8339, 0.5656], ["Ga", 0.9992, 0.9982, 0.5661], ["Ga", 0.1688, 0.3346, 0.5653], ["Ga", 0.3329, 0.6694, 0.5696], ["Ga", 0.3319, 0.1671, 0.5651], ["Ga", 0.5005, 0.4998, 0.5682], ["Ga", 0.6651, 0.8325, 0.5689], ["Ga", 0.4999, 0.0015, 0.5702], ["Ga", 0.6711, 0.3346, 0.5689], ["Ga", 0.8326, 0.666, 0.5675], ["Ga", 0.8333, 0.1655, 0.5666], ["N", 0.1689, 0.6672, 0.5545], ["N", 0.3349, 0.0005, 0.5544], ["N", 0.1643, 0.1658, 0.5534], ["N", 0.3363, 0.5046, 0.5552], ["N", 0.4995, 0.8342, 0.5561], ["N", 0.5041, 0.3352, 0.5552], ["N", 0.6658, 0.6667, 0.5555], ["N", 0.8308, 0.9973, 0.5548], ["N", 0.6666, 0.1672, 0.5554], ["N", 0.8341, 0.5003, 0.5549], ["N", 0.9971, 0.8313, 0.5539], ["N", 0.0, 0.3324, 0.5541], ["Ga", 0.1677, 0.6666, 0.515], ["Ga", 0.3344, 1.0, 0.515], ["Ga", 0.1661, 0.1663, 0.5143], ["Ga", 0.3345, 0.5017, 0.5153], ["Ga", 0.4999, 0.8336, 0.5161], ["Ga", 0.5015, 0.3343, 0.5153], ["Ga", 0.6665, 0.667, 0.5156], ["Ga", 0.8325, 0.9992, 0.5151], ["Ga", 0.6659, 0.1665, 0.5156], ["Ga", 0.833, 0.4998, 0.5152], ["Ga", 0.9994, 0.8328, 0.5147], ["Ga", 0.9997, 0.333, 0.5147], ["N", 0.0, 0.5, 0.5022], ["N", 0.1667, 0.8333, 0.5022], ["N", 0.0, 0.0, 0.5022], ["N", 0.1667, 0.3333, 0.5022], ["N", 0.3333, 0.6667, 0.5022], ["N", 0.3333, 0.1667, 0.5022], ["N", 0.5, 0.5, 0.5022], ["N", 0.6667, 0.8333, 0.5022], ["N", 0.5, 0.0, 0.5022], ["N", 0.6667, 0.3333, 0.5022], ["N", 0.8333, 0.6667, 0.5022], ["N", 0.8333, 0.1667, 0.5022], ["Ga", 0.0, 0.5, 0.4626], ["Ga", 0.1667, 0.8333, 0.4626], ["Ga", 0.0, 0.0, 0.4626], ["Ga", 0.1667, 0.3333, 0.4626], ["Ga", 0.3333, 0.6667, 0.4626], ["Ga", 0.3333, 0.1667, 0.4626], ["Ga", 0.5, 0.5, 0.4626], ["Ga", 0.6667, 0.8333, 0.4626], ["Ga", 0.5, 0.0, 0.4626], ["Ga", 0.6667, 0.3333, 0.4626], ["Ga", 0.8333, 0.6667, 0.4626], ["Ga", 0.8333, 0.1667, 0.4626], ["N", 0.1667, 0.6667, 0.4497], ["N", 0.3333, 1.0, 0.4497], ["N", 0.1667, 0.1667, 0.4497], ["N", 0.3333, 0.5, 0.4497], ["N", 0.5, 0.8333, 0.4497], ["N", 0.5, 0.3333, 0.4497], ["N", 0.6667, 0.6667, 0.4497], ["N", 0.8333, 1.0, 0.4497], ["N", 0.6667, 0.1667, 0.4497], ["N", 0.8333, 0.5, 0.4497], ["N", 0.0, 0.8333, 0.4497], ["N", 1.0, 0.3333, 0.4497], ["Ga", 0.1667, 0.6667, 0.4101], ["Ga", 0.3333, 1.0, 0.4101], ["Ga", 0.1667, 0.1667, 0.4101], ["Ga", 0.3333, 0.5, 0.4101], ["Ga", 0.5, 0.8333, 0.4101], ["Ga", 0.5, 0.3333, 0.4101], ["Ga", 0.6667, 0.6667, 0.4101], ["Ga", 0.8333, 1.0, 0.4101], ["Ga", 0.6667, 0.1667, 0.4101], ["Ga", 0.8333, 0.5, 0.4101], ["Ga", 0.0, 0.8333, 0.4101], ["Ga", 1.0, 0.3333, 0.4101], ["N", 0.0, 0.5, 0.3971], ["N", 0.1667, 0.8333, 0.3971], ["N", 0.0, 0.0, 0.3971], ["N", 0.1667, 0.3333, 0.3971], ["N", 0.3333, 0.6667, 0.3971], ["N", 0.3333, 0.1667, 0.3971], ["N", 0.5, 0.5, 0.3971], ["N", 0.6667, 0.8333, 0.3971], ["N", 0.5, 0.0, 0.3971], ["N", 0.6667, 0.3333, 0.3971], ["N", 0.8333, 0.6667, 0.3971], ["N", 0.8333, 0.1667, 0.3971], ["Ga", 0.0, 0.5, 0.3575], ["Ga", 0.1667, 0.8333, 0.3575], ["Ga", 0.0, 0.0, 0.3575], ["Ga", 0.1667, 0.3333, 0.3575], ["Ga", 0.3333, 0.6667, 0.3575], ["Ga", 0.3333, 0.1667, 0.3575], ["Ga", 0.5, 0.5, 0.3575], ["Ga", 0.6667, 0.8333, 0.3575], ["Ga", 0.5, 0.0, 0.3575], ["Ga", 0.6667, 0.3333, 0.3575], ["Ga", 0.8333, 0.6667, 0.3575], ["Ga", 0.8333, 0.1667, 0.3575], ["N", 0.1667, 0.6667, 0.3446], ["N", 0.3333, 1.0, 0.3446], ["N", 0.1667, 0.1667, 0.3446], ["N", 0.3333, 0.5, 0.3446], ["N", 0.5, 0.8333, 0.3446], ["N", 0.5, 0.3333, 0.3446], ["N", 0.6667, 0.6667, 0.3446], ["N", 0.8333, 1.0, 0.3446], ["N", 0.6667, 0.1667, 0.3446], ["N", 0.8333, 0.5, 0.3446], ["N", 0.0, 0.8333, 0.3446], ["N", 1.0, 0.3333, 0.3446], ["H", 0.3333, 1.0, 0.3239], ["H", 0.1667, 0.1667, 0.3239], ["H", 0.3333, 0.5, 0.3239], ["H", 0.5, 0.8333, 0.3239], ["H", 0.6667, 0.6667, 0.3239], ["H", 0.6667, 0.1667, 0.3239], ["H", 0.8333, 0.5, 0.3239], ["H", 0.0, 0.8333, 0.3239], ["H", 1.0, 0.3333, 0.3239], ["Ga", 0.997, 0.5008, 0.9991], ["Ga", 0.1699, 0.8337, 0.0004], ["Ga", 0.0035, 0.0041, 0.9995], ["Ga", 0.1624, 0.3333, 0.0007], ["Ga", 0.3229, 0.6536, 0.9997], ["Ga", 0.3326, 0.1677, 0.0], ["Ga", 0.5063, 0.5102, 0.9976], ["Ga", 0.6631, 0.8402, 0.9985], ["Ga", 0.4976, 0.9988, 0.0082], ["Ga", 0.6656, 0.3367, 0.0045], ["Ga", 0.8392, 0.6788, 0.997], ["Ga", 0.8344, 0.1702, 0.9991], ["N", 0.1626, 0.6652, 0.0131], ["N", 0.3328, 0.0026, 0.0138], ["N", 0.1676, 0.1683, 0.013], ["N", 0.3345, 0.4956, 0.0136], ["N", 0.4924, 0.8287, 0.0131], ["N", 0.4993, 0.3366, 0.0122], ["N", 0.6713, 0.6761, 0.0121], ["N", 0.8345, 0.0041, 0.0122], ["N", 0.6649, 0.1686, 0.0138], ["N", 0.8311, 0.5055, 0.0119], ["N", 0.0054, 0.8381, 0.0125], ["N", 0.9966, 0.3353, 0.0132], ["Ga", 0.1664, 0.6663, 0.0525], ["Ga", 0.331, 0.0001, 0.0538], ["Ga", 0.166, 0.1668, 0.0525], ["Ga", 0.3339, 0.499, 0.0525], ["Ga", 0.4993, 0.8298, 0.0533], ["Ga", 0.4987, 0.3345, 0.0527], ["Ga", 0.6676, 0.6676, 0.0516], ["Ga", 0.8337, 0.0001, 0.052], ["Ga", 0.6687, 0.1681, 0.0542], ["Ga", 0.835, 0.5029, 0.0525], ["Ga", 1.0, 0.8337, 0.0522], ["Ga", 0.0001, 0.3339, 0.0525], ["N", 0.0, 0.5, 0.0655], ["N", 0.1667, 0.8333, 0.0655], ["N", 0.0, 0.0, 0.0655], ["N", 0.1667, 0.3333, 0.0655], ["N", 0.3333, 0.6667, 0.0655], ["N", 0.3333, 0.1667, 0.0655], ["N", 0.5, 0.5, 0.0655], ["N", 0.6667, 0.8333, 0.0655], ["N", 0.5, 0.0, 0.0655], ["N", 0.6667, 0.3333, 0.0655], ["N", 0.8333, 0.6667, 0.0655], ["N", 0.8333, 0.1667, 0.0655], ["Ga", 0.0, 0.5, 0.1051], ["Ga", 0.1667, 0.8333, 0.1051], ["Ga", 0.0, 0.0, 0.1051], ["Ga", 0.1667, 0.3333, 0.1051], ["Ga", 0.3333, 0.6667, 0.1051], ["Ga", 0.3333, 0.1667, 0.1051], ["Ga", 0.5, 0.5, 0.1051], ["Ga", 0.6667, 0.8333, 0.1051], ["Ga", 0.5, 0.0, 0.1051], ["Ga", 0.6667, 0.3333, 0.1051], ["Ga", 0.8333, 0.6667, 0.1051], ["Ga", 0.8333, 0.1667, 0.1051], ["N", 0.1667, 0.6667, 0.1181], ["N", 0.3333, 1.0, 0.1181], ["N", 0.1667, 0.1667, 0.1181], ["N", 0.3333, 0.5, 0.1181], ["N", 0.5, 0.8333, 0.1181], ["N", 0.5, 0.3333, 0.1181], ["N", 0.6667, 0.6667, 0.1181], ["N", 0.8333, 1.0, 0.1181], ["N", 0.6667, 0.1667, 0.1181], ["N", 0.8333, 0.5, 0.1181], ["N", 0.0, 0.8333, 0.1181], ["N", 1.0, 0.3333, 0.1181], ["Ga", 0.1667, 0.6667, 0.1577], ["Ga", 0.3333, 1.0, 0.1577], ["Ga", 0.1667, 0.1667, 0.1577], ["Ga", 0.3333, 0.5, 0.1577], ["Ga", 0.5, 0.8333, 0.1577], ["Ga", 0.5, 0.3333, 0.1577], ["Ga", 0.6667, 0.6667, 0.1577], ["Ga", 0.8333, 1.0, 0.1577], ["Ga", 0.6667, 0.1667, 0.1577], ["Ga", 0.8333, 0.5, 0.1577], ["Ga", 0.0, 0.8333, 0.1577], ["Ga", 1.0, 0.3333, 0.1577], ["N", 0.0, 0.5, 0.1706], ["N", 0.1667, 0.8333, 0.1706], ["N", 0.0, 0.0, 0.1706], ["N", 0.1667, 0.3333, 0.1706], ["N", 0.3333, 0.6667, 0.1706], ["N", 0.3333, 0.1667, 0.1706], ["N", 0.5, 0.5, 0.1706], ["N", 0.6667, 0.8333, 0.1706], ["N", 0.5, 0.0, 0.1706], ["N", 0.6667, 0.3333, 0.1706], ["N", 0.8333, 0.6667, 0.1706], ["N", 0.8333, 0.1667, 0.1706], ["Ga", 0.0, 0.5, 0.2102], ["Ga", 0.1667, 0.8333, 0.2102], ["Ga", 0.0, 0.0, 0.2102], ["Ga", 0.1667, 0.3333, 0.2102], ["Ga", 0.3333, 0.6667, 0.2102], ["Ga", 0.3333, 0.1667, 0.2102], ["Ga", 0.5, 0.5, 0.2102], ["Ga", 0.6667, 0.8333, 0.2102], ["Ga", 0.5, 0.0, 0.2102], ["Ga", 0.6667, 0.3333, 0.2102], ["Ga", 0.8333, 0.6667, 0.2102], ["Ga", 0.8333, 0.1667, 0.2102], ["N", 0.1667, 0.6667, 0.2232], ["N", 0.3333, 1.0, 0.2232], ["N", 0.1667, 0.1667, 0.2232], ["N", 0.3333, 0.5, 0.2232], ["N", 0.5, 0.8333, 0.2232], ["N", 0.5, 0.3333, 0.2232], ["N", 0.6667, 0.6667, 0.2232], ["N", 0.8333, 1.0, 0.2232], ["N", 0.6667, 0.1667, 0.2232], ["N", 0.8333, 0.5, 0.2232], ["N", 0.0, 0.8333, 0.2232], ["N", 1.0, 0.3333, 0.2232], ["H", 0.3333, 1.0, 0.2438], ["H", 0.1667, 0.1667, 0.2438], ["H", 0.3333, 0.5, 0.2438], ["H", 0.5, 0.8333, 0.2438], ["H", 0.6667, 0.6667, 0.2438], ["H", 0.6667, 0.1667, 0.2438], ["H", 0.8333, 0.5, 0.2438], ["H", 0.0, 0.8333, 0.2438], ["H", 1.0, 0.3333, 0.2438], ["Zn", 0.6289, 0.0345, 0.6913], ["Zn", 0.0372, 0.8274, 0.9416], ["O", 0.4952, 0.492, 0.6065], ["Zn", 0.0976, 0.5445, 0.6721], ["Zn", 0.0037, 0.1643, 0.6192], ["O", 0.5517, 0.7429, 0.6641], ["N", 0.6565, 0.364, 0.936], ["O", 0.8329, 0.6385, 0.8114], ["Zn", 0.4708, 0.3264, 0.9429], ["O", 0.1545, 0.1826, 0.6452], ["Zn", 0.8113, 0.3409, 0.9462], ["Zn", 0.3283, 0.0208, 0.9368], ["Zn", 0.9234, 0.3722, 0.809], ["O", 0.343, 0.5309, 0.873], ["O", 0.9975, 0.9942, 0.604], ["O", 0.3276, 0.7625, 0.8019], ["N", 0.5215, 0.5229, 0.9593], ["O", 0.1461, 0.7069, 0.8732], ["O", 0.4178, 0.7258, 0.7536], ["N", 0.7755, 0.02, 0.8642], ["Zn", 0.3276, 0.4511, 0.9499], ["Zn", 0.5918, 0.6055, 0.6807], ["Zn", 0.9714, 0.0944, 0.788], ["Zn", 0.0556, 0.2382, 0.6728], ["O", 0.1189, 0.5061, 0.9046], ["O", 0.9759, 0.4937, 0.9621], ["Zn", 0.2751, 0.2542, 0.717], ["N", 0.5556, 0.0717, 0.7539], ["Zn", 0.9995, 0.6621, 0.6203], ["Zn", 0.5611, 0.3343, 0.6814], ["O", 0.081, 0.1822, 0.7063], ["Zn", 0.3199, 0.86, 0.6226], ["Zn", 0.7126, 0.5499, 0.9446], ["Zn", 0.857, 0.3322, 0.6228], ["Zn", 0.0968, 0.3393, 0.7558], ["O", 0.3218, 0.1762, 0.6021], ["Zn", 0.6313, 0.2561, 0.9046], ["Zn", 0.3343, 0.0349, 0.6854], ["Zn", 0.6473, 0.781, 0.737], ["Zn", 0.98, 0.5267, 0.8846], ["N", 0.8171, 0.5108, 0.8698], ["Zn", 0.6703, 0.4967, 0.6263], ["Zn", 0.863, 0.5723, 0.6769], ["Zn", 0.723, 0.072, 0.7449], ["Zn", 0.8141, 0.8588, 0.9528], ["O", 0.1353, 0.9249, 0.7042], ["O", 0.7403, 0.0509, 0.659], ["Zn", 0.93, 0.0348, 0.7253], ["Zn", 0.4957, 0.1692, 0.6207], ["Zn", 0.4123, 0.7542, 0.6849], ["Zn", 0.0939, 0.6238, 0.723], ["Zn", 0.5212, 0.5029, 0.753], ["Zn", 0.6025, 0.1972, 0.7821], ["O", 0.2057, 0.8516, 0.963], ["N", 0.2472, 0.9874, 0.8421], ["O", 0.4538, 0.2825, 0.6452], ["O", 0.6639, 0.8275, 0.6074], ["Ta", 0.8919, 0.2032, 0.8765], ["O", 0.7968, 0.1793, 0.9635], ["O", 0.9432, 0.8838, 0.7492], ["Zn", 0.5237, 0.1798, 0.7277], ["Zn", 0.1546, 0.1623, 0.9443], ["O", 0.5345, 0.5995, 0.7172], ["N", 0.4226, 0.8353, 0.8605], ["O", 0.302, 0.3041, 0.9222], ["Zn", 0.6735, 0.4685, 0.7972], ["O", 0.325, 0.6715, 0.6086], ["O", 0.3297, 0.4776, 0.6477], ["O", 0.2436, 0.6052, 0.7007], ["O", 0.8405, 0.1634, 0.6046], ["N", 0.2879, 0.3812, 0.7468], ["O", 0.6701, 0.2275, 0.6945], ["Zn", 0.1344, 0.8838, 0.8751], ["N", 0.3995, 0.7617, 0.9153], ["Zn", 0.6448, 0.0242, 0.9461], ["O", 0.8164, 0.2503, 0.9062], ["O", 0.1778, 0.3364, 0.6028], ["O", 0.0073, 0.4997, 0.6038], ["O", 0.7279, 0.3184, 0.808], ["O", 0.5641, 0.1852, 0.8695], ["Zn", 0.3928, 0.885, 0.7425], ["O", 0.8952, 0.8676, 0.6591], ["O", 0.916, 0.3311, 0.8482], ["O", 0.9417, 0.4896, 0.704], ["Zn", 0.057, 0.8468, 0.6679], ["N", 0.9967, 0.3542, 0.6535], ["O", 0.1781, 0.2178, 0.8012], ["O", 0.9201, 0.1582, 0.7573], ["N", 0.7301, 0.9487, 0.7154], ["O", 0.3298, 0.1573, 0.9626], ["O", 0.8284, 0.6613, 0.6057], ["Zn", 0.4884, 0.6686, 0.6264], ["O", 0.1642, 0.9353, 0.9134], ["Zn", 0.1641, 0.4889, 0.6236], ["Zn", 0.2155, 0.409, 0.804], ["O", 0.5978, 0.4482, 0.8343], ["Zn", 0.2451, 0.3289, 0.8878], ["Zn", 0.3198, 0.2567, 0.7736], ["Zn", 0.71, 0.3367, 0.8485], ["Ta", 0.3275, 0.3292, 0.6293], ["Zn", 0.8149, 0.789, 0.7891], ["O", 0.9341, 0.8161, 0.8632], ["Zn", 0.3903, 0.1579, 0.856], ["N", 0.0371, 0.6682, 0.6579], ["N", 0.6525, 0.8669, 0.96], ["Zn", 0.315, 0.8643, 0.832], ["N", 0.0811, 0.4487, 0.7865], ["N", 0.6311, 0.6888, 0.7722], ["O", 0.3587, 0.3139, 0.8588], ["Zn", 0.8813, 0.9524, 0.8468], ["Zn", 0.4958, 0.7021, 0.9458], ["Zn", 0.4811, 0.9521, 0.8922], ["N", 0.4046, 0.5476, 0.8136], ["N", 0.2984, 0.6124, 0.9626], ["Zn", 0.1667, 0.0082, 0.6216], ["O", 0.5321, 0.3483, 0.7718], ["Zn", 0.3388, 0.5542, 0.7275], ["Zn", 0.8332, 0.8298, 0.6224], ["Zn", 0.168, 0.6464, 0.7797], ["N", 0.4105, 0.2124, 0.7042], ["N", 0.4994, 0.0061, 0.6088], ["O", 0.2472, 0.0695, 0.7581], ["N", 0.1691, 0.7639, 0.7499], ["O", 0.635, 0.6672, 0.8589], ["Ta", 0.4833, 0.7209, 0.791], ["Ta", 0.7952, 0.6414, 0.8498], ["Zn", 0.7641, 0.9057, 0.6764], ["O", 0.1528, 0.8324, 0.6027], ["O", 0.686, 0.34, 0.6078], ["Ta", 0.1196, 0.9071, 0.7414], ["O", 0.4265, 0.921, 0.7002], ["Ta", 0.4661, 0.5039, 0.8462], ["O", 0.0098, 0.003, 0.9613], ["Zn", 0.2792, 0.754, 0.9444], ["Zn", 0.8515, 0.3124, 0.6815], ["Zn", 0.6054, 0.9063, 0.847], ["O", 0.1378, 0.3159, 0.9632], ["Zn", 0.1327, 0.0231, 0.8196], ["O", 0.0552, 0.2038, 0.8836], ["Ta", 0.2951, 0.671, 0.8843], ["Zn", 0.6608, 0.0039, 0.6238], ["N", 0.939, 0.9482, 0.8107], ["N", 0.6816, 0.5151, 0.6658], ["Zn", 0.1131, 0.4705, 0.9434], ["N", 0.8602, 0.7133, 0.9585], ["O", 0.2589, 0.9614, 0.6503], ["O", 0.515, 0.0567, 0.9246], ["O", 0.613, 0.8764, 0.8091]]}, "structure_after_r2scan": {"lattice_angstrom": [[9.567, 5.524, 0.0], [-9.567, 5.524, 0.0], [0.0, 0.0, 49.421]], "sites_fractional": [["Ga", 0.0024, 0.4994, 0.5665], ["Ga", 0.1659, 0.8334, 0.5659], ["Ga", 0.9994, 0.9978, 0.5666], ["Ga", 0.1689, 0.3331, 0.5658], ["Ga", 0.3331, 0.668, 0.5699], ["Ga", 0.3322, 0.1662, 0.5654], ["Ga", 0.5005, 0.4985, 0.5685], ["Ga", 0.6655, 0.8312, 0.5691], ["Ga", 0.5006, 0.0002, 0.5704], ["Ga", 0.6714, 0.3334, 0.5691], ["Ga", 0.8329, 0.6649, 0.5677], ["Ga", 0.8337, 0.1646, 0.567], ["N", 0.1692, 0.6666, 0.5546], ["N", 0.3354, 1.0, 0.5545], ["N", 0.1647, 0.165, 0.5534], ["N", 0.3363, 0.5032, 0.5553], ["N", 0.4998, 0.8328, 0.5561], ["N", 0.5044, 0.3343, 0.5552], ["N", 0.666, 0.6653, 0.5554], ["N", 0.8312, 0.9965, 0.5548], ["N", 0.6671, 0.1662, 0.5553], ["N", 0.8344, 0.4994, 0.5548], ["N", 0.9974, 0.8309, 0.554], ["N", 0.0007, 0.3317, 0.5542], ["Ga", 0.1678, 0.6666, 0.5152], ["Ga", 0.3345, 0.9999, 0.5152], ["Ga", 0.1661, 0.1662, 0.5145], ["Ga", 0.3345, 0.5016, 0.5156], ["Ga", 0.4998, 0.8335, 0.5162], ["Ga", 0.5015, 0.3342, 0.5155], ["Ga", 0.6665, 0.6668, 0.5157], ["Ga", 0.8325, 0.9991, 0.5153], ["Ga", 0.666, 0.1664, 0.5158], ["Ga", 0.833, 0.4997, 0.5153], ["Ga", 0.9993, 0.8328, 0.5149], ["Ga", 0.9998, 0.3329, 0.5149], ["N", 0.0, 0.5, 0.5022], ["N", 0.1667, 0.8333, 0.5022], ["N", 0.0, 0.0, 0.5022], ["N", 0.1667, 0.3333, 0.5022], ["N", 0.3333, 0.6667, 0.5022], ["N", 0.3333, 0.1667, 0.5022], ["N", 0.5, 0.5, 0.5022], ["N", 0.6667, 0.8333, 0.5022], ["N", 0.5, 0.0, 0.5022], ["N", 0.6667, 0.3333, 0.5022], ["N", 0.8333, 0.6667, 0.5022], ["N", 0.8333, 0.1667, 0.5022], ["Ga", 0.0, 0.5, 0.4626], ["Ga", 0.1667, 0.8333, 0.4626], ["Ga", 0.0, 0.0, 0.4626], ["Ga", 0.1667, 0.3333, 0.4626], ["Ga", 0.3333, 0.6667, 0.4626], ["Ga", 0.3333, 0.1667, 0.4626], ["Ga", 0.5, 0.5, 0.4626], ["Ga", 0.6667, 0.8333, 0.4626], ["Ga", 0.5, 0.0, 0.4626], ["Ga", 0.6667, 0.3333, 0.4626], ["Ga", 0.8333, 0.6667, 0.4626], ["Ga", 0.8333, 0.1667, 0.4626], ["N", 0.1667, 0.6667, 0.4497], ["N", 0.3333, 1.0, 0.4497], ["N", 0.1667, 0.1667, 0.4497], ["N", 0.3333, 0.5, 0.4497], ["N", 0.5, 0.8333, 0.4497], ["N", 0.5, 0.3333, 0.4497], ["N", 0.6667, 0.6667, 0.4497], ["N", 0.8333, 1.0, 0.4497], ["N", 0.6667, 0.1667, 0.4497], ["N", 0.8333, 0.5, 0.4497], ["N", 0.0, 0.8333, 0.4497], ["N", 1.0, 0.3333, 0.4497], ["Ga", 0.1667, 0.6667, 0.4101], ["Ga", 0.3333, 1.0, 0.4101], ["Ga", 0.1667, 0.1667, 0.4101], ["Ga", 0.3333, 0.5, 0.4101], ["Ga", 0.5, 0.8333, 0.4101], ["Ga", 0.5, 0.3333, 0.4101], ["Ga", 0.6667, 0.6667, 0.4101], ["Ga", 0.8333, 1.0, 0.4101], ["Ga", 0.6667, 0.1667, 0.4101], ["Ga", 0.8333, 0.5, 0.4101], ["Ga", 0.0, 0.8333, 0.4101], ["Ga", 1.0, 0.3333, 0.4101], ["N", 0.0, 0.5, 0.3971], ["N", 0.1667, 0.8333, 0.3971], ["N", 0.0, 0.0, 0.3971], ["N", 0.1667, 0.3333, 0.3971], ["N", 0.3333, 0.6667, 0.3971], ["N", 0.3333, 0.1667, 0.3971], ["N", 0.5, 0.5, 0.3971], ["N", 0.6667, 0.8333, 0.3971], ["N", 0.5, 0.0, 0.3971], ["N", 0.6667, 0.3333, 0.3971], ["N", 0.8333, 0.6667, 0.3971], ["N", 0.8333, 0.1667, 0.3971], ["Ga", 0.0, 0.5, 0.3575], ["Ga", 0.1667, 0.8333, 0.3575], ["Ga", 0.0, 0.0, 0.3575], ["Ga", 0.1667, 0.3333, 0.3575], ["Ga", 0.3333, 0.6667, 0.3575], ["Ga", 0.3333, 0.1667, 0.3575], ["Ga", 0.5, 0.5, 0.3575], ["Ga", 0.6667, 0.8333, 0.3575], ["Ga", 0.5, 0.0, 0.3575], ["Ga", 0.6667, 0.3333, 0.3575], ["Ga", 0.8333, 0.6667, 0.3575], ["Ga", 0.8333, 0.1667, 0.3575], ["N", 0.1667, 0.6667, 0.3446], ["N", 0.3333, 1.0, 0.3446], ["N", 0.1667, 0.1667, 0.3446], ["N", 0.3333, 0.5, 0.3446], ["N", 0.5, 0.8333, 0.3446], ["N", 0.5, 0.3333, 0.3446], ["N", 0.6667, 0.6667, 0.3446], ["N", 0.8333, 1.0, 0.3446], ["N", 0.6667, 0.1667, 0.3446], ["N", 0.8333, 0.5, 0.3446], ["N", 0.0, 0.8333, 0.3446], ["N", 1.0, 0.3333, 0.3446], ["H", 0.3333, 1.0, 0.3239], ["H", 0.1667, 0.1667, 0.3239], ["H", 0.3333, 0.5, 0.3239], ["H", 0.5, 0.8333, 0.3239], ["H", 0.6667, 0.6667, 0.3239], ["H", 0.6667, 0.1667, 0.3239], ["H", 0.8333, 0.5, 0.3239], ["H", 0.0, 0.8333, 0.3239], ["H", 1.0, 0.3333, 0.3239], ["Ga", 0.9962, 0.4985, 0.9982], ["Ga", 0.1714, 0.8326, 0.9994], ["Ga", 0.0045, 0.0043, 0.9993], ["Ga", 0.1621, 0.3315, 0.0002], ["Ga", 0.3219, 0.6517, 0.9994], ["Ga", 0.3331, 0.168, 0.9996], ["Ga", 0.5061, 0.5081, 0.9977], ["Ga", 0.6637, 0.8379, 0.9986], ["Ga", 0.4986, 0.998, 0.007], ["Ga", 0.6665, 0.3361, 0.0043], ["Ga", 0.8403, 0.6788, 0.9971], ["Ga", 0.8341, 0.1674, 0.9985], ["N", 0.1613, 0.6635, 0.013], ["N", 0.3337, 0.0021, 0.0134], ["N", 0.1683, 0.1676, 0.0131], ["N", 0.3342, 0.4939, 0.0137], ["N", 0.4924, 0.8276, 0.0131], ["N", 0.5, 0.3356, 0.0124], ["N", 0.6716, 0.674, 0.0123], ["N", 0.835, 0.0029, 0.0124], ["N", 0.6657, 0.168, 0.0137], ["N", 0.8322, 0.5052, 0.0119], ["N", 0.0075, 0.8384, 0.0125], ["N", 0.996, 0.3335, 0.013], ["Ga", 0.1659, 0.666, 0.0521], ["Ga", 0.3311, 0.0, 0.0532], ["Ga", 0.1661, 0.1668, 0.0523], ["Ga", 0.3336, 0.4987, 0.0523], ["Ga", 0.4991, 0.8299, 0.053], ["Ga", 0.4987, 0.3344, 0.0524], ["Ga", 0.6676, 0.6675, 0.0515], ["Ga", 0.8339, 0.0002, 0.0518], ["Ga", 0.6686, 0.1678, 0.0537], ["Ga", 0.8352, 0.503, 0.0522], ["Ga", 0.0005, 0.8338, 0.0518], ["Ga", 0.9999, 0.3337, 0.0521], ["N", 0.0, 0.5, 0.0655], ["N", 0.1667, 0.8333, 0.0655], ["N", 0.0, 0.0, 0.0655], ["N", 0.1667, 0.3333, 0.0655], ["N", 0.3333, 0.6667, 0.0655], ["N", 0.3333, 0.1667, 0.0655], ["N", 0.5, 0.5, 0.0655], ["N", 0.6667, 0.8333, 0.0655], ["N", 0.5, 0.0, 0.0655], ["N", 0.6667, 0.3333, 0.0655], ["N", 0.8333, 0.6667, 0.0655], ["N", 0.8333, 0.1667, 0.0655], ["Ga", 0.0, 0.5, 0.1051], ["Ga", 0.1667, 0.8333, 0.1051], ["Ga", 0.0, 0.0, 0.1051], ["Ga", 0.1667, 0.3333, 0.1051], ["Ga", 0.3333, 0.6667, 0.1051], ["Ga", 0.3333, 0.1667, 0.1051], ["Ga", 0.5, 0.5, 0.1051], ["Ga", 0.6667, 0.8333, 0.1051], ["Ga", 0.5, 0.0, 0.1051], ["Ga", 0.6667, 0.3333, 0.1051], ["Ga", 0.8333, 0.6667, 0.1051], ["Ga", 0.8333, 0.1667, 0.1051], ["N", 0.1667, 0.6667, 0.1181], ["N", 0.3333, 1.0, 0.1181], ["N", 0.1667, 0.1667, 0.1181], ["N", 0.3333, 0.5, 0.1181], ["N", 0.5, 0.8333, 0.1181], ["N", 0.5, 0.3333, 0.1181], ["N", 0.6667, 0.6667, 0.1181], ["N", 0.8333, 1.0, 0.1181], ["N", 0.6667, 0.1667, 0.1181], ["N", 0.8333, 0.5, 0.1181], ["N", 0.0, 0.8333, 0.1181], ["N", 1.0, 0.3333, 0.1181], ["Ga", 0.1667, 0.6667, 0.1577], ["Ga", 0.3333, 1.0, 0.1577], ["Ga", 0.1667, 0.1667, 0.1577], ["Ga", 0.3333, 0.5, 0.1577], ["Ga", 0.5, 0.8333, 0.1577], ["Ga", 0.5, 0.3333, 0.1577], ["Ga", 0.6667, 0.6667, 0.1577], ["Ga", 0.8333, 1.0, 0.1577], ["Ga", 0.6667, 0.1667, 0.1577], ["Ga", 0.8333, 0.5, 0.1577], ["Ga", 0.0, 0.8333, 0.1577], ["Ga", 1.0, 0.3333, 0.1577], ["N", 0.0, 0.5, 0.1706], ["N", 0.1667, 0.8333, 0.1706], ["N", 0.0, 0.0, 0.1706], ["N", 0.1667, 0.3333, 0.1706], ["N", 0.3333, 0.6667, 0.1706], ["N", 0.3333, 0.1667, 0.1706], ["N", 0.5, 0.5, 0.1706], ["N", 0.6667, 0.8333, 0.1706], ["N", 0.5, 0.0, 0.1706], ["N", 0.6667, 0.3333, 0.1706], ["N", 0.8333, 0.6667, 0.1706], ["N", 0.8333, 0.1667, 0.1706], ["Ga", 0.0, 0.5, 0.2102], ["Ga", 0.1667, 0.8333, 0.2102], ["Ga", 0.0, 0.0, 0.2102], ["Ga", 0.1667, 0.3333, 0.2102], ["Ga", 0.3333, 0.6667, 0.2102], ["Ga", 0.3333, 0.1667, 0.2102], ["Ga", 0.5, 0.5, 0.2102], ["Ga", 0.6667, 0.8333, 0.2102], ["Ga", 0.5, 0.0, 0.2102], ["Ga", 0.6667, 0.3333, 0.2102], ["Ga", 0.8333, 0.6667, 0.2102], ["Ga", 0.8333, 0.1667, 0.2102], ["N", 0.1667, 0.6667, 0.2232], ["N", 0.3333, 1.0, 0.2232], ["N", 0.1667, 0.1667, 0.2232], ["N", 0.3333, 0.5, 0.2232], ["N", 0.5, 0.8333, 0.2232], ["N", 0.5, 0.3333, 0.2232], ["N", 0.6667, 0.6667, 0.2232], ["N", 0.8333, 1.0, 0.2232], ["N", 0.6667, 0.1667, 0.2232], ["N", 0.8333, 0.5, 0.2232], ["N", 0.0, 0.8333, 0.2232], ["N", 1.0, 0.3333, 0.2232], ["H", 0.3333, 1.0, 0.2438], ["H", 0.1667, 0.1667, 0.2438], ["H", 0.3333, 0.5, 0.2438], ["H", 0.5, 0.8333, 0.2438], ["H", 0.6667, 0.6667, 0.2438], ["H", 0.6667, 0.1667, 0.2438], ["H", 0.8333, 0.5, 0.2438], ["H", 0.0, 0.8333, 0.2438], ["H", 1.0, 0.3333, 0.2438], ["Zn", 0.6367, 0.0278, 0.6913], ["Zn", 0.0404, 0.8293, 0.9422], ["O", 0.495, 0.4901, 0.6066], ["Zn", 0.1044, 0.5428, 0.6724], ["Zn", 0.0016, 0.162, 0.6205], ["O", 0.5565, 0.7371, 0.6639], ["N", 0.6564, 0.3648, 0.9346], ["O", 0.8331, 0.6298, 0.8147], ["Zn", 0.4683, 0.3229, 0.9399], ["O", 0.1562, 0.1786, 0.6458], ["Zn", 0.7975, 0.3212, 0.9454], ["Zn", 0.3278, 0.022, 0.9373], ["Zn", 0.9236, 0.3555, 0.8062], ["O", 0.3479, 0.5427, 0.8702], ["O", 0.9975, 0.994, 0.6043], ["O", 0.3331, 0.7547, 0.8038], ["N", 0.5204, 0.5163, 0.9595], ["O", 0.1515, 0.7148, 0.8853], ["O", 0.4167, 0.7147, 0.7554], ["N", 0.7713, 0.9931, 0.8698], ["Zn", 0.3234, 0.4456, 0.95], ["Zn", 0.5944, 0.5981, 0.6812], ["Zn", 0.9708, 0.0845, 0.789], ["Zn", 0.0602, 0.2372, 0.6736], ["O", 0.1317, 0.4829, 0.9035], ["O", 0.9658, 0.4787, 0.9615], ["Zn", 0.2831, 0.2487, 0.7175], ["N", 0.5589, 0.0611, 0.7539], ["Zn", 0.0012, 0.6604, 0.6205], ["Zn", 0.5665, 0.3307, 0.6817], ["O", 0.0878, 0.1824, 0.7072], ["Zn", 0.3198, 0.8567, 0.6231], ["Zn", 0.7132, 0.5483, 0.9455], ["Zn", 0.8585, 0.3304, 0.623], ["Zn", 0.1038, 0.3295, 0.7558], ["O", 0.3221, 0.1739, 0.6023], ["Zn", 0.6829, 0.33, 0.898], ["Zn", 0.3407, 0.0282, 0.6854], ["Zn", 0.6572, 0.7755, 0.7376], ["Zn", 0.9932, 0.5223, 0.8876], ["N", 0.8192, 0.4849, 0.8721], ["Zn", 0.6724, 0.4944, 0.6265], ["Zn", 0.8694, 0.5706, 0.6769], ["Zn", 0.7276, 0.0627, 0.7454], ["Zn", 0.8175, 0.8605, 0.9523], ["O", 0.1432, 0.9206, 0.7045], ["O", 0.7483, 0.0443, 0.6587], ["Zn", 0.9368, 0.0301, 0.7255], ["Zn", 0.4956, 0.1658, 0.6211], ["Zn", 0.4178, 0.7463, 0.6854], ["Zn", 0.0996, 0.6204, 0.7234], ["Zn", 0.5193, 0.4963, 0.7542], ["Zn", 0.5967, 0.1969, 0.7799], ["O", 0.2111, 0.8469, 0.9623], ["N", 0.2475, 0.984, 0.8441], ["O", 0.4553, 0.2809, 0.6453], ["O", 0.6651, 0.8245, 0.6073], ["Ta", 0.888, 0.1855, 0.8765], ["O", 0.7879, 0.1647, 0.9632], ["O", 0.9508, 0.8811, 0.7493], ["Zn", 0.5283, 0.1653, 0.7266], ["Zn", 0.1541, 0.157, 0.9421], ["O", 0.5387, 0.5961, 0.7176], ["N", 0.4242, 0.8507, 0.8625], ["O", 0.3004, 0.3089, 0.9211], ["Zn", 0.6745, 0.4638, 0.799], ["O", 0.3255, 0.6681, 0.6086], ["O", 0.3308, 0.4743, 0.6484], ["O", 0.2477, 0.5994, 0.7014], ["O", 0.8403, 0.1619, 0.6046], ["N", 0.2968, 0.3747, 0.7474], ["O", 0.6761, 0.2208, 0.694], ["Zn", 0.1395, 0.8872, 0.8778], ["N", 0.4205, 0.746, 0.9161], ["Zn", 0.6334, 0.0073, 0.945], ["O", 0.8193, 0.2483, 0.9052], ["O", 0.1775, 0.3329, 0.6032], ["O", 0.0078, 0.4976, 0.6039], ["O", 0.7321, 0.3134, 0.8056], ["O", 0.5647, 0.1893, 0.8704], ["Zn", 0.3963, 0.8759, 0.7433], ["O", 0.9002, 0.8606, 0.659], ["O", 0.8941, 0.2873, 0.8447], ["O", 0.9464, 0.4869, 0.7042], ["Zn", 0.0642, 0.8442, 0.6683], ["N", 0.0018, 0.3513, 0.6533], ["O", 0.1778, 0.2067, 0.8019], ["O", 0.9243, 0.1502, 0.758], ["N", 0.7368, 0.942, 0.7154], ["O", 0.331, 0.1611, 0.9625], ["O", 0.8296, 0.659, 0.6056], ["Zn", 0.49, 0.665, 0.6267], ["O", 0.1603, 0.957, 0.9151], ["Zn", 0.1645, 0.4865, 0.6241], ["Zn", 0.2199, 0.4007, 0.8046], ["O", 0.5988, 0.4328, 0.8366], ["Zn", 0.229, 0.3545, 0.8896], ["Zn", 0.3211, 0.2477, 0.7747], ["Zn", 0.7174, 0.3146, 0.8454], ["Ta", 0.3274, 0.3258, 0.6299], ["Zn", 0.8107, 0.7812, 0.792], ["O", 0.9334, 0.7961, 0.8655], ["Zn", 0.3864, 0.1616, 0.8571], ["N", 0.045, 0.6664, 0.6578], ["N", 0.6519, 0.8591, 0.9607], ["Zn", 0.3206, 0.8681, 0.8318], ["N", 0.0892, 0.4417, 0.7862], ["N", 0.6357, 0.6829, 0.7728], ["O", 0.3506, 0.3128, 0.8609], ["Zn", 0.8774, 0.9353, 0.849], ["Zn", 0.5048, 0.6874, 0.9454], ["Zn", 0.4973, 0.0029, 0.8884], ["N", 0.4119, 0.536, 0.8134], ["N", 0.2954, 0.6078, 0.9629], ["Zn", 0.1665, 0.0061, 0.6221], ["O", 0.5327, 0.3425, 0.7738], ["Zn", 0.3423, 0.5479, 0.7283], ["Zn", 0.8342, 0.8271, 0.6226], ["Zn", 0.1783, 0.6403, 0.7795], ["N", 0.4169, 0.2058, 0.7042], ["N", 0.5002, 0.003, 0.609], ["O", 0.2553, 0.0643, 0.7584], ["N", 0.1767, 0.7606, 0.7505], ["O", 0.6385, 0.6483, 0.8625], ["Ta", 0.4865, 0.7127, 0.7928], ["Ta", 0.7953, 0.6223, 0.8528], ["Zn", 0.7693, 0.8975, 0.6768], ["O", 0.1535, 0.8319, 0.6028], ["O", 0.6863, 0.3369, 0.6076], ["Ta", 0.126, 0.9033, 0.7418], ["O", 0.4332, 0.9144, 0.6999], ["Ta", 0.4668, 0.4938, 0.8473], ["O", 0.011, 0.0029, 0.9615], ["Zn", 0.3018, 0.7613, 0.9434], ["Zn", 0.8578, 0.3104, 0.6815], ["Zn", 0.6035, 0.8914, 0.8508], ["O", 0.1352, 0.3091, 0.9632], ["Zn", 0.1309, 0.0179, 0.8217], ["O", 0.055, 0.1932, 0.8825], ["Ta", 0.312, 0.6841, 0.8858], ["Zn", 0.6611, 0.0, 0.6243], ["N", 0.9376, 0.9406, 0.8127], ["N", 0.6868, 0.5105, 0.6658], ["Zn", 0.1133, 0.4706, 0.9433], ["N", 0.8623, 0.7132, 0.9588], ["O", 0.2632, 0.9597, 0.6501], ["O", 0.5004, 0.0361, 0.9263], ["O", 0.6159, 0.8596, 0.8127]]}, "definitions": "The barrier for holes is the channel's valence edge less the insulator's, and that for electrons is the insulator's conduction edge less the channel's. By our own rule, the glass's valence edge passes over one filled level for every 20 anions, which in oxides usually puts it 0.2 to 0.7 eV under the highest, and with nitrogen can put it further. Its conduction edge passes over up to as many empty levels that are spread over fewer than ten atoms.", "run_times": ["r²SCAN and HSE06 on the channel's crystal (4 atoms): 11 s on 16 vCPUs (Intel Xeon).", "melt, quench and vibrations of the glass with PET-MAD, 6 runs (140 atoms): 3,930 to 4,071 s each on 4 vCPUs (AMD EPYC).", "r²SCAN relaxation of the glass in the DFT code, 6 runs (140 atoms): 336 to 2,081 s each on 16 vCPUs (AMD EPYC, Intel Xeon).", "levels of the glass in the DFT code, once with HSE06 and twice with dielectric-dependent PBE0, 6 runs (140 atoms): 704 to 1,153 s each on 16 vCPUs (AMD EPYC).", "melt and quench of the insulator on the channel with PET-MAD, 10 runs (316 atoms): 930 to 1,971 s each on 16 vCPUs (AMD EPYC, Intel Xeon).", "r²SCAN relaxation of the stack in the DFT code, 10 runs (406 atoms): 478 to 844 s each on 16 vCPUs (AMD EPYC, Intel Xeon)."]}